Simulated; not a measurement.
{"formula": "VCrRhIr", "space_group": "Pmmm", "property": "optical response and colour of a metal", "method": {"name": "r²SCAN", "program": "dft", "known_error": "In our tests on 21 metals, its reflectance near 633 nm missed the measured one by 4 percentage points in the median, but by 19 to 28 in copper, TiN and AuAl₂, and in an earlier test by 38 in VN."}, "notes": ["The spectrum is that of independent particles, without local fields or spin–orbit coupling. The free electrons' damping isn't calculated, but taken as 0.1 eV. The transitions between bands are smeared by 0.1 eV, and their lifetimes, which would smooth peaks and dips, are left out.", "A reflectance is a flat surface's at normal incidence, and the colour is that of its mirror reflection in daylight. They and ε are means over polarisations. The film is free-standing and has that mean ε, and the sunlight is AM1.5G. The sphere is far smaller than the wavelength, and a value for a range is a mean over photon energy.", "These are the figures of the magnetic order that is given, and can change much with that order. The plasma energy and colour can be far off if the moments are false.", "The lowest plasmon is taken as the first energy at which ε₁ rises through zero with an ε₂ under 2, or under 5 if that zero is sharp. The strongest peak of energy loss can lie far higher. Over 8 eV ε₁ often grazes zero, so the plasmon can be many eV wide, and another zero could have counted. Its energy hasn't been tested against measurement.", "The remaining notes are on the crystal's structure and ground state.", "r²SCAN puts the magnetic metals Cr, Fe and Co too low in energy beside many of their compounds, so one that has been made can seem unstable, most of all where that element is among its competing phases.", "r²SCAN can give a metal moments that are too large, or that the real one lacks, and can choose the wrong order."], "values": {"unscreened_plasma_energy_of_free_electrons_eV": 4.15, "least_unscreened_plasma_energy_over_polarisations_eV": 3.88, "polarisation_of_plasmon_and_onset": "along a", "lowest_plasmon_eV": 12.21, "interband_onset_eV": null, "reflectance_percent": {"450 nm": 64, "550 nm": 66, "633 nm": 66, "650 nm": 66}, "permittivity_at_633_nm": {"ε1": -3.5, "ε2": 40}, "interband_ε2": {"0.5 eV": 74, "0.75 eV": 68, "1 eV": 72, "1.25 eV": 65, "1.5 eV": 54, "2 eV": 40, "3 eV": 25, "5 eV": 9.7}, "plasmonic_quality_−ε1/ε2_at_633_nm": 0.09, "colour_CIELAB": {"L*": 85, "a*": 0, "b*": 1, "C*": 1}, "sunlight_absorbed_by_an_opaque_piece_percent": 32, "daylight_through_a_10_nm_film_percent": 10, "width_of_hyperbolic_range_eV": 0.0, "absorption_of_a_small_sphere_in_water_um2_per_um3": {"400 to 700 nm": 8.1, "700 to 1350 nm": 2.5}, "mean_interband_ε2_from_800_to_2500_nm": 66}, "structure": {"cell": {"a": 3.595, "b": 3.902, "c": 3.858}, "sites": [["V", "1a", 0, 0, 0], ["Cr", "1g", 0, 0.5, 0.5], ["Rh", "1f", 0.5, 0.5, 0], ["Ir", "1d", 0.5, 0, 0.5]], "relaxed_in": "r²SCAN", "starting_structure": "a calculated one from the Alexandria database"}, "ground_state": {"method": "r²SCAN", "program": "dft", "energy_above_hull_meV_per_atom": 39, "magnetic_order": "antiferromagnetic"}, "notes_on_the_results": {"notes": ["The free electrons' plasma energy is 4.15 eV (4.4 along a, 3.9 along b and 4.1 along c). The plasmon is given for light polarised along a, where the crystal conducts best. That polarisation's ε₁ first rises through zero at 0.58 eV, but with an ε₂ of 51 that is too damped to count as a plasmon. The lowest zero that is sharp, or has little loss, is the plasmon at 12.21 eV.", "For light polarised along a, the ε₂ of the transitions between bands is already over 1 at 0.3 eV, the lowest energy that is looked at, so no onset is given. A clear window, in which it stays under 1 just above the plasmon, is looked for only where the plasmon lies under 5 eV.", "At 633 nm, by axis, ε is 1.9 + 39i along a, −4.9 + 44i along b and −7.4 + 37i along c. Depending on the polarisation, it reflects 63% along a, 67% along b and 67% along c, a contrast of 4 points.", "The absorption of a small sphere of it in water has no strong, clear peak between 0.5 and 5 eV, but rises to 49 μm² per μm³ by 5 eV. The sphere's plasmon needs ε₁ near −3.5 and a small ε₂.", "From 1.68 eV to 2.04 eV, ε₁ is negative for one polarisation and positive for another, and that is the widest of several such stretches. But to count as hyperbolic it has to be larger in size than ε₂ in both, and no such range is 0.05 eV wide. Within that stretch it comes nearest at 1.88 eV, where ε is 2.1 + 39i along a, −4.1 + 45i along b and −8.9 + 39i along c."]}, "run_times": {"this_property": ["r²SCAN single point with independent-particle optics (8 atoms, 784 k-points, 392-point k-mesh for the optics, 139 bands, k·p interpolation between the k-points, spin-polarised): 92 s on 16 vCPUs (AMD EPYC)."]}}